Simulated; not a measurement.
{"property": "migration barrier of a dopant or an impurity", "host": "BAs", "host_structure": "zinc-blende", "guest": "P", "defect": "interstitial P", "charge": -1, "unpaired_electrons": 0, "choice_of_charge": "A rough first look in r²SCAN tried the charges +3, +1, 0 and −1. This one was taken as the lowest of those over part of the gap. It needn't be the stable one at a given Fermi level.", "definition": "The highest point of the lowest path that was found on which the guest can travel without end in at least one direction, counted from the defect's lowest form (a form is a relaxed local minimum), at a fixed charge and spin. As for diffusion in equilibrium, the path needn't pass through that form, though a guest that starts there has to get out of it first. The guest may take a host atom's site while that atom stays beside it (within 3.3 Å for the lowest form, unless the path has a lower one, and about 4.7 Å on the way, or 0.3 Å more in the larger cell). It leaves out the energy to form the defect, and any trapping at others.", "method": "Plane-wave PAW DFT in our DFT code, on the host's r²SCAN lattice, with the supercell fixed and all atoms free. Forms were relaxed from many starts and joined by climbing-image elastic bands, in r²SCAN at 420 eV, in 64 sites with 2×2×2 k-points. The search then went on from its low forms and hops in 216 sites with one mean-value k-point. In all it took 68 relaxations and 69 bands in r²SCAN. r²SCAN's barrier is from single points on the deciding structures, at 520 eV with 2×2×2 k-points. HSE06's adds to each of those the change from r²SCAN to HSE06 in the 64-site cell, where both relaxed the forms and the bands. HSE06 had no search of its own. The barrier has no spin polarisation. Single points at 420 eV, with the searches' k-points, then tested the lowest form and the highest saddle against r²SCAN's triplet and, if that lay under 2.5 eV above, against a start with opposite spins. Warnings about magnetism can come from those. A charged cell has a uniform background, and no correction, which would nearly cancel in a barrier. There is no zero-point, thermal, spin–orbit or added dispersion term.", "known_errors": "Against measured barriers of interstitials, r²SCAN missed 13 in covalent semiconductors, mostly silicon, by 0.11 eV on average (at worst 0.75 too low); 5 of H, Li and He in TiO₂, SnO₂ and In₂O₃ by 0.42 eV on average (at worst 1.15 too low); and 10 loosely measured ones, most in nitrides, by 0.43 eV on average (at worst 1.15 too low). HSE06 did about as well. None was of a halogen or in HfO₂, ZrO₂ or Al₂O₃, and a measured barrier can include trapping or be along a harder direction. The search can miss a lower form or path. A second one, with other random starts and twice the effort, moved 3 of 97 barriers by over 0.1 eV. VASP, on the same structures, came within 0.02 eV of 18 r²SCAN barriers of closed-shell defects in hosts with a gap, on average, and 0.11 at worst.", "migration_barrier_eV": {"r2SCAN": 1.55, "HSE06": 1.66}, "r2SCAN_barrier_is_for_travel": "in all three dimensions", "directions": {"about": "These are r²SCAN's as relaxed, and those by extent count from form A. Directions and planes are in the conventional cell, and stand for their equivalents, which together may span more dimensions than one path does. All but the lowest had a lighter search, and so are upper bounds.", "r2SCAN_barriers_by_extent_of_travel_eV": {"in all three dimensions": 1.48}}, "path": {"about": "Structures and energies here are r²SCAN's as relaxed, before the final single points, and energies count from form A. A letter stands for all of a form's copies by symmetry, and a hop may be taken either way. Up to five of the lowest forms are listed, with those on the path. Other atoms than those named may lie well off their sites.", "forms": {"A": {"r2SCAN_energy_eV": 0.0, "is": "P between the sites. Nearest to the guest are 2 B at 1.88 to 1.92 Å and 1 As at 2.09 Å."}, "B": {"r2SCAN_energy_eV": 0.45, "is": "P on a site of As, with a displaced As atom 2.6 Å from it. Nearest to the guest are 4 B at 1.94 to 2.04 Å."}, "C": {"r2SCAN_energy_eV": 0.46, "is": "P on a site of As, with a displaced As atom 3.1 Å from it. Nearest to the guest are 4 B at 1.92 to 2.01 Å."}, "D": {"r2SCAN_energy_eV": 1.18, "is": "P 0.9 Å from a site of B, with a displaced B atom 1.8 Å from it. Nearest to the guest are 1 B at 1.81 Å and 2 As at 2.21 Å."}, "E": {"r2SCAN_energy_eV": 1.36, "is": "P 0.4 Å from a site of B, with a displaced B atom 1.8 Å from it. Nearest to the guest are 1 B at 1.76 Å."}}, "hops": [{"hop": 1, "between": ["A", "A"], "largest_moves": "P by 1.4 Å", "r2SCAN_energies_along_it_eV": [0.0, 0.54, 1.48, 0.81, 0.34, 0.0], "is_the_highest": true}, {"hop": 2, "between": ["A", "A"], "largest_moves": "P by 0.9 Å and As by 0.9 Å", "r2SCAN_energies_along_it_eV": [0.0, 0.47, 0.87, 0.62, 0.25, 0.0]}, {"hop": 3, "between": ["A", "A"], "largest_moves": "As by 0.9 Å", "r2SCAN_energies_along_it_eV": [0.0, 0.11, 0.25, 0.11, 0.0]}, {"hop": 4, "between": ["A", "A"], "largest_moves": "P by 1.0 Å", "r2SCAN_energies_along_it_eV": [0.0, 0.12, 0.27, 0.11, 0.0]}], "a_sequence_of_hops_that_repeats": [1, 2, 3, 4], "at_the_highest_saddle": "Nearest to the guest are 1 B at 1.77 Å.", "in_HSE06": "Its value is from another path than this one, which comes close in r²SCAN."}, "r2SCAN_as_relaxed_by_sites_in_the_supercell_eV": {"64": 1.5, "216": 1.48, "64, for the larger cell's form and saddle": 1.5}, "structures": {"about": "The cells are the host's r²SCAN ones. The atoms are those within 4.5 Å of the guest, in Å from it, as r²SCAN relaxed them. The saddle needn't lie beside the lowest form.", "space_group": "F-43m (216)", "conventional_cell_ang": [[4.784, 0.0, 0.0], [0.0, 4.784, 0.0], [0.0, 0.0, 4.784]], "supercell_ang": [[0.0, -14.351, 0.0], [-14.351, 0.0, 0.0], [0.0, 0.0, -14.351]], "lowest_form": ["P 0.00 0.00 0.00", "B -0.44 0.89 1.60", "B -0.53 -1.60 -0.91", "As 1.97 -0.71 -0.01", "As -1.51 2.13 0.35", "As -1.54 -0.38 -2.18", "B 2.56 0.94 -0.97", "B -2.64 0.85 -0.89", "As 1.03 1.95 -1.99", "As -1.47 -0.37 2.78", "As -1.50 -2.82 0.34", "B -0.19 3.21 -0.84", "B -0.19 0.80 -3.25", "B 2.47 -1.66 1.65", "B -2.63 -1.58 1.54", "As 0.99 1.97 2.66", "As 0.99 -2.67 -1.99", "As -3.80 -0.36 0.32", "As 1.03 -2.72 2.68", "As 3.53 2.10 0.33", "B 2.22 3.20 1.50", "B -0.18 -1.55 3.90", "As 3.58 -0.34 -2.19", "B -0.19 -3.94 1.50", "B 2.22 -1.53 -3.24", "As 3.50 -0.36 2.78"], "highest_saddle": ["P 0.00 0.00 0.00", "B -1.73 -0.27 0.27", "As 0.16 -1.88 -1.22", "As 0.16 1.22 1.88", "B 1.20 -0.34 -2.19", "B 1.21 2.19 0.34", "As 2.35 0.91 -0.91", "As -2.65 0.96 -0.95", "B 1.20 -0.26 2.81", "B 1.20 -2.81 0.26", "As 2.28 -1.46 1.46", "B -1.26 2.06 -2.05", "As -2.56 -1.54 1.54", "As -0.06 0.87 -3.28", "As -0.06 3.28 -0.87", "B 3.53 -0.29 0.29", "B -1.30 -2.81 -2.21", "B -1.30 2.21 2.81", "B -1.24 -2.67 2.67", "As -0.06 -3.89 1.47", "As -0.06 -1.47 3.89", "B -3.73 -0.31 -2.14", "B -3.73 2.14 0.32", "As -2.47 -1.50 -3.30", "As -2.47 3.31 1.50", "As 2.39 -1.51 -3.36", "As 2.39 3.36 1.52"]}, "warnings_in_any_run_including_those_set_aside": {"cutoff_below_recommended": "The cutoff of 420 eV is below the recommended 500 eV.", "lost_moment": "An atom or the cell lost its initial magnetic moment.", "neb_end_point": "The first end point has a residual force of 0.108 eV/Å, so the barrier from this end point is underestimated."}, "run_times": ["a first look at one charge, with several r²SCAN relaxations side by side, in our DFT code (65 atoms): 561 s on 16 vCPUs (AMD EPYC).", "a stretch of the search, which is many r²SCAN relaxations and elastic bands, in our DFT code, 4 runs (65 to 217 atoms): 415 to 6,464 s each on 16 vCPUs (AMD EPYC).", "r²SCAN single point, in our DFT code, 2 runs (65 atoms): 31 to 38 s each on 16 vCPUs (AMD EPYC).", "r²SCAN single point, at the higher cutoff and on the finer mesh, in our DFT code, 3 runs (217 atoms): 211 to 238 s each on 16 vCPUs (AMD EPYC).", "relaxations in r²SCAN and then in HSE06, in our DFT code (65 atoms): 139 s on 16 vCPUs (AMD EPYC).", "elastic bands in r²SCAN and then in HSE06, with their ends' relaxations, in our DFT code, 2 runs (65 atoms): 757 to 926 s each on 16 vCPUs (AMD EPYC).", "HSE06 single point, in our DFT code (65 atoms): 94 s on 16 vCPUs (AMD EPYC).", "r²SCAN single points that test a closed shell against spin-polarised states, in our DFT code (217 atoms): 574 s on 16 vCPUs (AMD EPYC).", "r²SCAN and HSE06 single points that test a closed shell against spin-polarised states, in our DFT code, 2 runs (65 atoms): 577 to 750 s each on 16 vCPUs (AMD EPYC)."]}